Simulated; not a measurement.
{"formula": "HfMoCr", "space_group": "Imma", "property": "orbital make-up of the electronic states", "method": {"name": "r²SCAN, with Löwdin's projections of the states", "program": "our DFT code", "known_error": "In our tests on 61 crystals, our DFT code and VASP agreed within 0.05 eV on a centre and 1 point on a share nine times in ten, but another choice of orbitals often changes a share by 10 to 60% of itself, and typically moves a centre by 0.1 eV, or by 0.3 for an early metal's d and 0.7 for a metal's p."}, "notes": ["Our DFT code projects the states on free atoms' orbitals, made orthogonal by Löwdin's method, and our own script averages over energy, so counts and shares are approximate.", "A shell's centre is the mean energy of the middle 80% of its filled states, over all its element's atoms, and its marks are the means around their 10% and 90% points. Its count includes its share of the bonds, so a formally empty shell has one too.", "Energies are from the Fermi level, and states are counted down to −17 eV. A shell may have gaps between its marks, so its centre is a mean and needn't be a level. Weight in a distant band can pull a mark far out, and the centre too.", "Densities of states are of both spins, and are converged to about 5%, except beside narrow peaks and in dips. Those at the Fermi level are averaged over about 0.1 eV, so beside a steep edge they take in its tail.", "The rest of the states lies in shells that aren't named, such as most elements' outer s, or in no orbital, as between the atoms. Most metals' empty p shells aren't projected on, so their neighbours' counts and shares take in part of that weight.", "These states are calculated without spin–orbit coupling, which would split Hf 5d.", "The remaining notes are on the crystal's structure and ground state.", "r²SCAN puts the magnetic metals Cr, Fe and Co too low in energy beside many of their compounds, so one that has been made can seem unstable, most of all where that element is among its competing phases.", "r²SCAN can give a metal moments that are too large, or that the real one lacks, and can choose the wrong order."], "structure": {"cell": {"a": 5.165, "b": 5.176, "c": 7.488}, "sites": [["Hf", "4e", 0, 0.25, 0.6247], ["Mo", "4a", 0, 0, 0], ["Cr", "4c", 0.25, 0.25, 0.25]], "relaxed_in": "r²SCAN", "starting_structure": "a calculated one from the Alexandria database"}, "values": {"filled_shells": {"Hf 5d": {"electrons_per_atom": 2.9, "centre_eV": -1.74, "lower_mark_eV": -3.8, "upper_mark_eV": -0.4}, "Mo 4d": {"electrons_per_atom": 5.3, "centre_eV": -2.25, "lower_mark_eV": -4.0, "upper_mark_eV": -0.8}, "Cr 3d": {"electrons_per_atom": 5.0, "centre_eV": -1.84, "lower_mark_eV": -3.5, "upper_mark_eV": -0.6}}, "states_at_the_fermi_level_per_eV_per_atom": 0.56, "mean_states_per_eV_per_atom_in_ranges_from_the_fermi_level": {"−1.5 to 0 eV": 1.23, "−0.3 to 0 eV": 0.7, "0 to 0.3 eV": 0.51, "0 to 1.5 eV": 0.92}, "shares_at_the_fermi_level_percent": {"Cr 3d": 36, "Hf 5d": 29, "Mo 4d": 23, "the rest": 12}, "states_at_the_fermi_level_per_eV_per_atom_of_its_element": {"Hf 5d": 0.5, "Mo 4d": 0.38, "Cr 3d": 0.6}}, "ground_state": {"method": "r²SCAN", "program": "our DFT code", "energy_above_hull_meV_per_atom": 53, "magnetic_order": "antiferromagnetic"}, "notes_on_the_results": {"notes": ["Within 1.5 eV of the Fermi level the density of states, per eV and atom and averaged over about 0.1 eV, is highest (1.66) at −1.00 eV. It stays above half of that from −2.98 to −0.28 eV, which reaches beyond those 1.5 eV. Within 1.5 eV of the Fermi level it is lowest (0.49) at +0.10 eV."]}, "run_times": {"this_property": ["Our DFT code, r²SCAN single point with density of states (12 atoms, 245 k-points, 1,521-point k-mesh for the density of states, spin-polarised): 58 s on 16 vCPUs (AMD EPYC)."]}}